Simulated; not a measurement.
{"material": "A free film of monoclinic (P2₁/c) Hf0.5Zr0.5O2 with (001) faces, 6 layers of cations thick, in a 2×1 cell, at its crystal's own lattice, bare, doped with 1 × (1 N for O and 1 F for O) in the cell", "series": ["A free film of Hf0.5Zr0.5O2, 6 layers of cations thick, with 4 in each, at its crystal's own lattice, doped with 1 × (1 N for O and 1 F for O) in the cell. What changes is the phase and its face.", "A free film of monoclinic (P2₁/c) Hf0.5Zr0.5O2 with (001) faces, 6 layers of cations thick, in a 2×1 cell, at its crystal's own lattice, bare, doped with 1 × (a dopant's neutral group) in the cell. What changes is the dopant.", "A free film of a compound in the phase monoclinic (P2₁/c) with (001) faces, 6 layers of cations thick, in a 2×1 cell, at its crystal's own lattice, bare, doped with 1 × (1 N for O and 1 F for O) in the cell. What changes is the compound."], "method": "Plane-wave PAW DFT in VASP 6.6.1, with static nuclei and a 600 eV cutoff, on a neutral periodic film of Hf12Zr12O46NF with 14 Å of vacuum and a dipole correction. It was cut from the crystal's r²SCAN+rVV10 structure (indexed on a cell of 5.109, 5.208 and 5.269 Å at 90.0°, 99.2° and 90.0°), with a face of 10.217 × 5.208 Å at 90.0°. Hf and Zr fill alternate planes, which cross the film. Energies are on a 1×2 k-mesh that is shifted off Γ. Levels are on a 1×2 one with Γ, which can miss a band's edge, and so are HSE06's energies, as differences from r²SCAN+rVV10's. One-shot HSE06 is HSE06's energy and levels on r²SCAN+rVV10's orbitals, without self-consistency. There is no vibrational energy, substrate or electrode. The cell has 24 cation sites, 4 in each layer, so the dopants aren't dilute. At each depth the learned potential PET-MAD, with an electrostatic term of ours, searched their sites and surroundings, from the undoped film's r²SCAN+rVV10 structure. The dopants stay in the named layers of cations, or for an anion beside them, and anything that only balances their charge may lie about a layer further. The middle is only 2 layers under a face's, so it isn't the bulk. It is both central layers, which dopants may share, so the sign of the vacuum's step there can depend on which the search took. r²SCAN+rVV10 relaxed the lowest few, with every atom free and steps from PET-MAD, and the other functionals' values are single points on the lowest that keeps the phase, or failing that the lowest. For the solution energy the undoped film takes up 1 HF and 1 NH3 and gives off 2 H2O, with molecules as free ones at 0 K. By our own mark, a doped film keeps its phase if the bonds of the half of its cations that lie furthest from the dopants are, as vectors, within 0.16 Å of the undoped film's on average.", "known_errors": ["r²SCAN+rVV10's segregation energies, against 4 estimated from annealed surfaces (Y in ZrO2 and Al2O3, Ca in MgO and Mg in Al2O3): 143% off on average (our mark is 50%), and 3 are too large in size; 4 of 4 have the right sign. This missed our marks. Their trends across dopants, and the solution energies, are unchecked.", "The crystals' ionisation energies in HSE06, one-shot or self-consistent, against 9 from photoemission on oxides and GaN: 7% off on average (our mark is 10%), and 3 are too large in size; the changes between them are 71% off (mark 50%), and 24 of 27 go the right way. This missed our marks.", "A search with twice the effort, from another seed, found a lower form, by over 0.05 eV a cell, in 3 of 35 of the dopants' depths that keep their phase. The largest gain was 1.05 eV a cell, or 70% of their mean solution energy.", "In PBEsol, Quantum ESPRESSO's energies for each area differ from VASP's by 1.1% on average, in 82 of our bare films.", "On average over the 306 of our bare Hf0.5Zr0.5O2 films that had both, one-shot HSE06 differs from self-consistent HSE06 by 0.2% in the energy for each area, +0.05 eV (+0.6%) in the ionisation energy and +0.13 eV (+2.4%) in the gap.", "A dopant's own empty level may be further off. One-shot gaps are wider than self-consistent ones by 10% in TiO2, 32% in CeO2, and within 5% of them in our other compounds that had both.", "A doped film often has several nearly tied forms, and which is lowest can change the vacuum's step by 1 eV, or as much as its whole size."], "thickness_at_the_crystal's_density_nm": 1.56, "segregation_energy_eV_per_N": {"about": "The film's energy with the dopants there, over that with them in its middle.", "in the top layer": {"r²SCAN+rVV10": -0.866, "r²SCAN": -0.874, "PBEsol": -0.903, "LDA": -0.853, "one-shot HSE06": -0.99, "methods_agree_on_the_sign": "yes"}, "in the second layer": {"r²SCAN+rVV10": -0.009, "r²SCAN": -0.011, "PBEsol": -0.002, "LDA": 0.019, "one-shot HSE06": -0.011, "methods_agree_on_the_sign": "too close to tell"}}, "about_the_edges": "Against the vacuum beside each face. The film's own edges are its last filled and first empty levels, wherever in the film they lie.", "the_undoped_film's_own_edges_eV": {"r²SCAN+rVV10": {"top": {"ionisation_energy": 7.33, "electron_affinity": 3.25}, "bottom": {"ionisation_energy": 7.81, "electron_affinity": 3.73}, "gap": 4.08}, "one-shot HSE06": {"top": {"ionisation_energy": 8.1, "electron_affinity": 2.8}, "bottom": {"ionisation_energy": 8.58, "electron_affinity": 3.28}, "gap": 5.3}}, "about_the_sites": "Coordinations are Hoppe's effective ones, with their weighted bond lengths, and charges are Bader's.", "with_the_dopants": {"in the top layer": {"search": "PET-MAD relaxed 604 starts, of which 0 left the phase, and r²SCAN+rVV10 relaxed 3. Of PET-MAD's starts, 4 came from the forms that like dopants or hosts take. The others ended +0.03 and +0.06 eV from this one.", "r²SCAN+rVV10_change_in_the_bonds_far_from_them_A": 0.01, "that_change_in_each_layer_from_the_top_A": [0.25, 0.07, 0.02, 0.01, 0.0, 0.0], "solution_energy_eV_per_N": {"r²SCAN+rVV10": 0.988, "r²SCAN": 0.975, "PBEsol": 0.804, "LDA": 0.876, "one-shot HSE06": 0.769, "methods_agree_on_the_sign": "yes"}, "change_from_the_undoped_film_in_the_top's_vacuum_over_the_bottom's_eV": {"r²SCAN": -0.12, "PBEsol": -0.12, "LDA": -0.11}, "the_film's_own_edges_eV": {"r²SCAN+rVV10": {"top": {"ionisation_energy": 7.34, "electron_affinity": 3.12}, "bottom": {"ionisation_energy": 7.94, "electron_affinity": 3.73}, "gap": 4.21}, "one-shot HSE06": {"top": {"ionisation_energy": 7.95, "electron_affinity": 2.63}, "bottom": {"ionisation_energy": 8.55, "electron_affinity": 3.24}, "gap": 5.31}}, "r²SCAN+rVV10_sites": [{"what": "N", "depth_under_the_top_layer_A": 1.45, "as": "1 N on 4 cations at 2.14 Å, -1.63 e"}, {"what": "F", "depth_under_the_top_layer_A": -0.9, "distances_to_those_before_A": [4.73], "as": "1 F on 1 cation at 2.00 Å, -0.78 e"}]}, "in the second layer": {"search": "PET-MAD relaxed 575 starts, of which 0 left the phase, and r²SCAN+rVV10 relaxed 3. Of PET-MAD's starts, 3 came from the forms that like dopants or hosts take. The others ended +0.05 and +0.09 eV from this one.", "r²SCAN+rVV10_change_in_the_bonds_far_from_them_A": 0.01, "that_change_in_each_layer_from_the_top_A": [0.08, 0.04, 0.01, 0.0, 0.0], "solution_energy_eV_per_N": {"r²SCAN+rVV10": 1.845, "r²SCAN": 1.838, "PBEsol": 1.704, "LDA": 1.748, "one-shot HSE06": 1.748, "methods_agree_on_the_sign": "yes"}, "change_from_the_undoped_film_in_the_top's_vacuum_over_the_bottom's_eV": {"PBEsol": -0.36, "LDA": -0.36}, "the_film's_own_edges_eV": {"r²SCAN+rVV10": {"top": {"ionisation_energy": 7.14, "electron_affinity": 3.22}, "bottom": {"ionisation_energy": 8.02, "electron_affinity": 4.1}, "gap": 3.92}, "one-shot HSE06": {"top": {"ionisation_energy": 7.75, "electron_affinity": 2.79}, "bottom": {"ionisation_energy": 8.62, "electron_affinity": 3.66}, "gap": 4.96}}, "r²SCAN+rVV10_sites": [{"what": "N", "depth_under_the_top_layer_A": 4.12, "as": "1 N on 4 cations at 2.13 Å, -1.68 e"}, {"what": "F", "depth_under_the_top_layer_A": 2.08, "distances_to_those_before_A": [3.85], "as": "1 F on 3 cations at 2.24 Å, -0.81 e"}]}, "in the middle": {"search": "PET-MAD relaxed 649 starts, of which 6 left the phase, and r²SCAN+rVV10 relaxed 3. Of PET-MAD's starts, 3 came from the forms that like dopants or hosts take. The others ended +0.06 and +0.16 eV from this one.", "r²SCAN+rVV10_change_in_the_bonds_far_from_them_A": 0.02, "that_change_in_each_layer_from_the_top_A": [0.03, 0.06, 0.04, 0.02, 0.01], "solution_energy_eV_per_N": {"r²SCAN+rVV10": 1.854, "r²SCAN": 1.849, "PBEsol": 1.707, "LDA": 1.729, "one-shot HSE06": 1.759, "methods_agree_on_the_sign": "yes"}, "change_from_the_undoped_film_in_the_top's_vacuum_over_the_bottom's_eV": {"PBEsol": -0.38, "LDA": -0.38}, "the_film's_own_edges_eV": {"r²SCAN+rVV10": {"top": {"ionisation_energy": 7.19, "electron_affinity": 3.21}, "bottom": {"ionisation_energy": 8.09, "electron_affinity": 4.11}, "gap": 3.98}, "one-shot HSE06": {"top": {"ionisation_energy": 7.79, "electron_affinity": 2.77}, "bottom": {"ionisation_energy": 8.69, "electron_affinity": 3.67}, "gap": 5.02}}, "r²SCAN+rVV10_sites": [{"what": "F", "depth_under_the_top_layer_A": 4.69, "as": "1 F on 3 cations at 2.23 Å, -0.80 e"}, {"what": "N", "depth_under_the_top_layer_A": 6.75, "distances_to_those_before_A": [3.87], "as": "1 N on 4 cations at 2.14 Å, -1.68 e"}]}}, "r²SCAN+rVV10_structure_with_the_dopants_in_the_top_layer": {"cell_A": [[10.217, 0.0, 0.0], [0.0, 5.208, 0.0], [0.0, 0.0, 29.4]], "fractional_positions": {"O": "0.6797 0.6726 0.7617; 0.2024 0.7342 0.7588; 0.4770 0.1790 0.7484; 0.9379 0.7166 0.7055; 0.4307 0.6903 0.7007; 0.7374 0.2436 0.6899; 0.2404 0.2618 0.6878; 0.1995 0.7678 0.6696; 0.0091 0.3187 0.6571; 0.5021 0.2931 0.6543; 0.9649 0.8153 0.6136; 0.4682 0.8037 0.6113; 0.7756 0.2533 0.5950; 0.2748 0.2491 0.5940; 0.2341 0.7394 0.5823; 0.7346 0.7426 0.5814; 0.0439 0.1934 0.5652; 0.5454 0.1888 0.5640; 0.0078 0.6876 0.5228; 0.5081 0.6880 0.5219; 0.8164 0.2444 0.5042; 0.3168 0.2437 0.5035; 0.2737 0.7528 0.4938; 0.7758 0.7548 0.4920; 0.0849 0.3006 0.4757; 0.5856 0.3005 0.4751; 0.0513 0.7987 0.4307; 0.5580 0.7933 0.4304; 0.8573 0.2528 0.4152; 0.3581 0.2469 0.4147; 0.3163 0.7387 0.4061; 0.8178 0.7492 0.4015; 0.1214 0.2026 0.3871; 0.6209 0.2226 0.3856; 0.1218 0.7338 0.3361; 0.6189 0.7809 0.3325; 0.8884 0.2567 0.3293; 0.3742 0.1788 0.3265; 0.3781 0.6878 0.3217; 0.8741 0.7621 0.3112; 0.1589 0.2823 0.2948; 0.6531 0.3343 0.2927; 0.1044 0.7817 0.2457; 0.3912 0.8446 0.2410; 0.6716 0.8306 0.2395; 0.9004 0.2795 0.2383", "F": "0.0081 0.2372 0.7520", "Zr": "0.3244 0.9684 0.7264; 0.7841 0.9108 0.7257; 0.8447 0.5393 0.6404; 0.3478 0.5378 0.6381; 0.3857 0.9552 0.5499; 0.8860 0.9553 0.5498; 0.4278 0.5389 0.4605; 0.9276 0.5371 0.4599; 0.4690 0.9534 0.3715; 0.9730 0.9576 0.3694; 0.0087 0.5123 0.2766; 0.5345 0.6497 0.2717", "Hf": "0.5805 0.4557 0.7167; 0.0995 0.5111 0.7164; 0.1202 0.0502 0.6270; 0.6267 0.0339 0.6266; 0.6660 0.4542 0.5367; 0.1665 0.4560 0.5365; 0.2072 0.0371 0.4471; 0.7094 0.0453 0.4464; 0.2542 0.4405 0.3575; 0.7404 0.4787 0.3560; 0.2483 0.9299 0.2833; 0.7843 0.0659 0.2739", "N": "0.6944 0.7474 0.6719"}}, "run_times": ["a crystal's r²SCAN+rVV10 relaxation in VASP, with steps from PET-MAD, 6 runs (12 to 24 atoms): 246 to 776 s each on 16 vCPUs (AMD EPYC, Intel Xeon).", "a search of the faces with the learned potential PET-MAD, 4 runs (36 to 72 atoms): 219 to 600 s each on 16 vCPUs (AMD EPYC, Intel Xeon).", "a film's r²SCAN+rVV10 relaxation in VASP, with steps from PET-MAD, 13 runs (36 to 72 atoms): 715 to 1,398 s each on 16 vCPUs (AMD EPYC, Intel Xeon).", "a search of the dopants' sites with the learned potential PET-MAD, 12 runs (72 atoms): 146 to 378 s each on 32 vCPUs (AMD EPYC, Intel Xeon).", "a search of the dopants' sites with the learned potential PET-MAD, 6 runs (72 atoms): 19 to 67 s each on 8 vCPUs (AMD EPYC, Intel Xeon).", "a film's single points in VASP, in r²SCAN+rVV10, r²SCAN, PBEsol and the LDA, with Bader's charges by critic2, 4 runs (72 atoms): 1,803 to 2,145 s each on 16 vCPUs (AMD EPYC).", "a film's one-shot HSE06 single point in VASP, after one in r²SCAN+rVV10, 4 runs (72 atoms): 813 to 1,168 s each on 16 vCPUs (AMD EPYC).", "a crystal's single points in VASP, in r²SCAN+rVV10, r²SCAN, PBEsol and the LDA, with Bader's charges by critic2 (24 atoms): 379 s on 8 vCPUs (AMD EPYC).", "a crystal's one-shot HSE06 single point in VASP, after one in r²SCAN+rVV10 (24 atoms): 148 s on 16 vCPUs (AMD EPYC).", "a molecule's r²SCAN+rVV10 relaxation in VASP, and its single points in the other functionals, 3 runs (2 to 4 atoms): 344 to 496 s each on 16 vCPUs (AMD EPYC, Intel Xeon)."]}